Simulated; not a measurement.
{"formula": "Tl2Pb7", "space_group": "P-31m", "property": "Bader charges", "method": {"name": "r²SCAN, with Bader's analysis of the density", "program": "our DFT code", "known_error": "In our tests on over 100 crystals, our DFT code's and VASP's mean charges of an element differed by 0.01 e in the median, and by about 0.3 e at most, in perchlorates, where our DFT code's match a calculation with all the electrons."}, "notes": ["A Bader charge is not an oxidation state: in a salt it's usually smaller, and in an alloy it also counts how the atoms share the space.", "Our own script averages the atoms' charges, and gives any maximum of the density on a bond between two like atoms of a non-metal or metalloid to those atoms.", "Electrons between the atoms, as in an electride, count as an atom's unless the density has a maximum there.", "The values leave out spin–orbit coupling."], "values": {"mean_charges_e": {"Tl": -0.02, "Pb": 0.01}, "mean_basin_volumes_Å3": {"Tl": 30.2, "Pb": 31.2}}, "structure": {"cell": {"a": 6.111, "c": 8.615}, "sites": [["Tl", "2c", "1/3", "2/3", 0], ["Pb", "1a", 0, 0, 0], ["Pb", "6k", 0.3299, 0, 0.335]], "relaxed_in": "r²SCAN", "starting_structure": "a calculated one from the Alexandria database"}, "ground_state": {"method": "r²SCAN", "program": "our DFT code", "energy_above_hull_meV_per_atom": 5, "magnetic_order": "none"}, "run_times": {"this_property": ["Our DFT code, r²SCAN single point with Bader charges (9 atoms, 384 k-points): 19 s on 4 vCPUs (Intel Xeon)."]}}